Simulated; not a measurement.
{"formula": "PmPaSe4", "space_group": "C2/m", "property": "Bader charges", "method": {"name": "r²SCAN+rVV10, with Bader's analysis of the density", "program": "our DFT code", "known_error": "In our tests on ten compounds of lanthanides with 4f in the core, our DFT code's charge on the lanthanide was 0.03 to 0.08 e higher than VASP's, and no other element's differed by more."}, "notes": ["A Bader charge is not an oxidation state: in a salt it's usually smaller, and in an alloy it also counts how the atoms share the space.", "Our own script averages the atoms' charges, and gives any maximum of the density on a bond between two like atoms of a non-metal or metalloid to those atoms.", "The values leave out spin–orbit coupling.", "The remaining notes are on the crystal's structure and ground state.", "Few compounds of Pa have been made, so a missing competing phase is likelier than usual.", "Pm is calculated as trivalent, with its 4f electrons held in the core, so their moment and levels are left out. Its PAW file is pslibrary's, regenerated with an added f projector that was set by agreement with VASP.", "The gap in r²SCAN+rVV10 is typically 20 to 30% too narrow, by our tests.", "With spin–orbit coupling a gap in r²SCAN+rVV10 is usually too narrow, so it needn't be nearer the real one than the gap without.", "The ground state's values with spin–orbit coupling are our DFT code's without it, plus the changes that VASP finds in r²SCAN, since our DFT code can't add it with our PAW files that hold 4f electrons in the core."], "caution": "The crystal's structure or ground state is in some doubt; see the notes after the results.", "values": {"mean_charges_e": {"Pm": 1.87, "Pa": 2.17, "Se": -1.01}, "mean_basin_volumes_Å3": {"Pm": 19.5, "Pa": 20.1, "Se": 36.8}}, "structure": {"cell": {"a": 14.178, "b": 4.212, "c": 7.23, "beta": 120.16}, "sites": [["Pm", "2a", 0, 0, 0], ["Pa", "2d", 0, 0.5, 0.5], ["Se", "4i", 0.1238, 0, 0.4726], ["Se", "4i", 0.377, 0, 0.0641]], "relaxed_in": "r²SCAN+rVV10", "starting_structure": "a calculated one from the Alexandria database"}, "ground_state": {"method": "r²SCAN+rVV10", "program": "our DFT code", "energy_above_hull_meV_per_atom": 53, "magnetic_order_without_4f_moments": "none"}, "notes_on_the_results": {"notes": ["The remaining notes are on the crystal's structure and ground state.", "The ground state's band edges weren't searched for again with spin–orbit coupling, so its gap with that may be too wide."]}, "run_times": {"this_property": ["Our DFT code, r²SCAN+rVV10 single point with Bader charges (6 atoms, 225 k-points): 65 s on 4 vCPUs (Intel Xeon)."]}}